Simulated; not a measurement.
{"material": "amorphous Al₉₃Sr₇ oxynitride with 30% N", "family": "amorphous high-κ oxides", "design": {"base": "Al", "second": "Sr", "second_percent": 7, "third": null, "third_percent": 0, "fourth": null, "fourth_percent": 0, "nitrogen": 30}, "nominal_atomic_percent": {"Al": 40.9, "N": 16.81, "O": 39.22, "Sr": 3.08}, "method": "One cell of this glass, which learned potentials quenched from the melt and DFT then relaxed. One cell's values scatter about the glass's. Springs kept the hot anions from pairing. So fast a quench leaves more disorder than a real glass has, and the composition may really crystallise or unmix. VASP then calculated the cells in r²SCAN+rVV10 at one k-point, without spin. A cell counts as relaxed if no force is over 0.15 eV/Å. A learned potential proposes how the ions follow a strain or a field, and directions in which it slides are pinned. That can leave one cell's modulus a fifth too high. The moduli are Voigt's averages, an upper bound. Neighbours are counted within 1.32 times the cation's usual distance to its three nearest anions, and their means are over the cations. The mean bond length averages each kind of bond's median. The formation energy is from the elements' crystals and molecules, whose runs had their own cutoff and k-meshes, with no correction. The electrons' responses are plain r²SCAN's. The spectrum is of independent electrons on a finer mesh, with the empty bands raised by HSE06's shift. Tauc's line is fitted where α is 30,000 to 200,000 per cm, and no gap is given where it ends well below the cells' lowest transitions. The index is at 633 nm, from ε∞ in a finite field, with that spectrum's dispersion.", "check_against_measurements": {"summary": "Against measurements on dense films and bulk glasses of oxides and oxynitrides, this method's mean error, and its root-mean-square error in a change, were: density 1% low and 5% (45 cases); Young's modulus 18% low and 21% (29 cases); index 1% high and 3% (34 cases); dielectric constant κ 3% low and 37% (76 cases); Tauc gap 13% low and 23% (31 cases, and 1 with no value). Over amorphous materials of all sorts, they were 1% high and 2% for 50 bond lengths, and 1% high and 13% for 53 coordination numbers. No formation energy or thermal conductivity was compared.", "properties": {"density": {"bar": "met", "least_change_taken_as_resolved": "12%"}, "Young's modulus": {"bar": "missed, with an error in a change of 21% (23% among films), against a bar of 11% and 64% for predicting no change", "least_change_taken_as_resolved": "26%"}, "refractive index": {"bar": "missed, with an error in a change of 4.1% among films, against a bar of 3.5% and 19% for predicting no change", "least_change_taken_as_resolved": "7%"}, "dielectric constant κ": {"bar": "missed, with an error in a change of 37% (45% among films), against a bar of 15% and 90% for predicting no change", "least_change_taken_as_resolved": "57%"}, "Tauc gap": {"bar": "missed, with an error in a change of 23%, against a bar of 9% and 39% for predicting no change", "least_change_taken_as_resolved": "26%"}, "mean bond length": {"bar": "missed, with an error in a change of 2.7% among films, against a bar of 2% and 22% for predicting no change", "least_change_taken_as_resolved": "4%"}, "mean coordination number": {"bar": "missed, with an error in a change of 13% (15% among films), against a bar of 10% and 69% for predicting no change", "least_change_taken_as_resolved": "17%"}}}, "atoms_in_the_cell": {"Al": 41, "N": 17, "O": 39, "Sr": 3}, "density_g_per_cm3": 3.269, "youngs_modulus_gpa": 172.059, "mean_coordination": 4.568, "mean_bond_length_angstrom": 1.936, "formation_energy_ev_per_atom": -2.596, "static_dielectric_constant": 9.752, "refractive_index": 1.821, "tauc_gap_ev": 4.705, "bulk_modulus_gpa": 133.083, "shear_modulus_gpa": 66.974, "electronic_dielectric_constant": 3.239, "hse06_gap_between_levels_at_gamma_ev": 3.866, "failures": [], "structure_from_the_learned_potential": {"cubic_cell_side_angstrom": 10.439, "positions_angstrom": {"Al": [[7.019, 1.723, 4.955], [2.95, 8.201, 9.82], [7.802, 8.618, 2.595], [5.871, 7.616, 9.004], [7.203, 4.222, 1.402], [2.156, 2.096, 2.853], [2.091, 10.321, 0.966], [5.05, 7.53, 5.921], [4.912, 9.312, 1.282], [0.359, 2.339, 8.46], [4.485, 2.426, 1.374], [8.721, 8.784, 5.535], [5.732, 4.421, 6.034], [3.861, 5.647, 8.133], [6.475, 4.443, 8.809], [6.192, 6.582, 3.145], [0.788, 7.498, 4.567], [7.898, 0.726, 7.438], [0.361, 9.305, 7.173], [0.521, 4.617, 5.959], [8.659, 7.781, 7.944], [10.357, 1.857, 1.255], [8.699, 3.496, 6.734], [0.757, 6.88, 9.649], [2.353, 2.942, 10.169], [2.062, 7.268, 7.113], [7.746, 2.193, 9.714], [9.572, 4.183, 0.309], [7.433, 1.46, 2.086], [9.605, 6.365, 1.92], [3.187, 9.463, 3.86], [5.441, 0.983, 9.368], [7.942, 5.858, 5.206], [4.381, 1.838, 4.443], [3.05, 2.83, 6.865], [4.929, 10.187, 6.665], [2.247, 7.529, 2.144], [9.353, 3.539, 3.443], [5.953, 9.568, 3.976], [2.463, 0.327, 8.18], [4.474, 5.418, 0.676]], "N": [[2.453, 6.628, 8.847], [5.909, 8.336, 2.572], [8.606, 2.015, 0.813], [1.15, 6.281, 5.857], [9.238, 4.436, 5.095], [3.206, 9.285, 1.989], [0.486, 2.997, 10.262], [4.597, 9.175, 5.106], [10.402, 7.929, 8.382], [2.329, 2.241, 8.431], [8.87, 4.638, 2.038], [3.819, 3.777, 0.344], [0.444, 2.588, 2.929], [5.825, 6.015, 4.956], [0.035, 9.021, 5.283], [5.292, 5.827, 9.283], [7.196, 4.496, 7.111]], "O": [[2.431, 7.885, 3.986], [10.22, 5.832, 0.192], [5.995, 5.478, 1.74], [5.027, 0.679, 0.644], [3.844, 1.428, 6.087], [6.214, 2.781, 1.74], [1.577, 7.831, 0.511], [1.904, 3.455, 5.62], [10.362, 3.763, 7.411], [3.715, 6.658, 6.613], [3.451, 6.273, 1.856], [5.728, 2.998, 5.019], [0.614, 6.747, 2.902], [2.62, 1.621, 1.156], [4.328, 0.233, 8.256], [0.604, 0.595, 7.644], [6.057, 2.678, 9.176], [4.717, 8.396, 10.165], [3.75, 2.872, 3.112], [2.216, 9.108, 7.184], [5.755, 0.872, 3.743], [8.475, 1.828, 6.043], [7.683, 9.403, 4.321], [0.416, 0.174, 1.24], [6.458, 0.589, 6.352], [7.537, 10.195, 1.832], [7.566, 7.758, 9.248], [4.228, 4.193, 7.08], [8.288, 7.221, 6.293], [5.602, 8.392, 7.389], [8.682, 9.574, 7.188], [2.373, 9.895, 9.722], [7.123, 0.456, 9.095], [8.12, 2.15, 3.585], [2.634, 0.734, 3.935], [7.963, 6.795, 3.607], [7.801, 4.24, 10.049], [8.883, 2.068, 8.375], [8.946, 7.916, 1.522]], "Sr": [[0.286, 1.118, 5.024], [3.091, 5.297, 4.221], [9.023, 9.649, 10.379]]}}, "structure_relaxed_by_dft": {"cubic_cell_side_angstrom": 10.426, "positions_angstrom": {"Al": [[7.018, 1.705, 4.938], [2.933, 8.191, 9.814], [7.798, 8.611, 2.574], [5.861, 7.61, 8.999], [7.184, 4.223, 1.394], [2.16, 2.109, 2.862], [2.09, 10.315, 0.98], [5.039, 7.515, 5.918], [4.912, 9.304, 1.283], [0.357, 2.339, 8.452], [4.476, 2.434, 1.375], [8.718, 8.782, 5.523], [5.728, 4.414, 6.018], [3.851, 5.638, 8.12], [6.462, 4.437, 8.786], [6.19, 6.574, 3.138], [0.785, 7.487, 4.564], [7.89, 0.723, 7.426], [0.349, 9.293, 7.174], [0.519, 4.603, 5.937], [8.643, 7.761, 7.937], [10.353, 1.857, 1.262], [8.69, 3.481, 6.734], [0.747, 6.859, 9.651], [2.352, 2.938, 10.157], [2.041, 7.253, 7.118], [7.734, 2.202, 9.694], [9.555, 4.161, 0.317], [7.425, 1.454, 2.067], [9.575, 6.356, 1.927], [3.178, 9.448, 3.862], [5.43, 0.985, 9.354], [7.927, 5.846, 5.212], [4.382, 1.838, 4.435], [3.052, 2.819, 6.858], [4.918, 10.175, 6.655], [2.233, 7.526, 2.141], [9.33, 3.531, 3.436], [5.95, 9.552, 3.969], [2.455, 0.325, 8.185], [4.463, 5.423, 0.666]], "N": [[2.446, 6.604, 8.851], [5.906, 8.321, 2.57], [8.61, 2.02, 0.804], [1.14, 6.269, 5.853], [9.221, 4.425, 5.088], [3.202, 9.271, 1.994], [0.491, 2.991, 10.252], [4.591, 9.155, 5.098], [10.392, 7.9, 8.369], [2.329, 2.237, 8.424], [8.847, 4.628, 2.035], [3.814, 3.781, 0.332], [0.443, 2.597, 2.93], [5.82, 6.007, 4.944], [0.051, 9.016, 5.28], [5.287, 5.82, 9.266], [7.199, 4.512, 7.091]], "O": [[2.431, 7.867, 3.984], [10.193, 5.811, 0.196], [5.985, 5.476, 1.734], [5.016, 0.684, 0.645], [3.858, 1.424, 6.081], [6.21, 2.772, 1.723], [1.552, 7.831, 0.517], [1.907, 3.438, 5.606], [10.358, 3.756, 7.392], [3.699, 6.652, 6.606], [3.442, 6.275, 1.846], [5.738, 2.988, 5.014], [0.608, 6.736, 2.9], [2.617, 1.63, 1.166], [4.32, 0.227, 8.247], [0.592, 0.59, 7.663], [6.046, 2.676, 9.134], [4.702, 8.387, 10.153], [3.755, 2.88, 3.116], [2.206, 9.092, 7.196], [5.747, 0.865, 3.732], [8.471, 1.818, 6.026], [7.684, 9.397, 4.302], [0.416, 0.173, 1.27], [6.456, 0.575, 6.336], [7.516, 10.178, 1.8], [7.555, 7.755, 9.248], [4.223, 4.188, 7.058], [8.269, 7.224, 6.28], [5.592, 8.376, 7.383], [8.691, 9.559, 7.189], [2.364, 9.889, 9.726], [7.116, 0.462, 9.082], [8.115, 2.129, 3.571], [2.643, 0.738, 3.936], [7.968, 6.781, 3.592], [7.783, 4.223, 10.031], [8.863, 2.081, 8.349], [8.948, 7.916, 1.506]], "Sr": [[0.289, 1.122, 5.026], [3.089, 5.304, 4.211], [9.041, 9.645, 10.347]]}}, "run_times": ["melt and quench on the learned potential PET-MAD-S 1.6 (with VASP's single points, to correct its pressure), 6 runs (98 to 100 atoms): 4,110 to 6,806 s each on 4 vCPUs (AMD EPYC, Intel Xeon).", "r²SCAN+rVV10 relaxation in VASP, 6 runs (98 to 100 atoms): 275 to 511 s each on 16 vCPUs (AMD EPYC, Intel Xeon).", "r²SCAN response to a field in VASP, 4 runs (98 to 100 atoms): 766 to 903 s each on 16 vCPUs (AMD EPYC).", "r²SCAN+rVV10 force constants in VASP, 4 runs (98 to 100 atoms): 467 to 873 s each on 16 vCPUs (AMD EPYC, Intel Xeon).", "r²SCAN+rVV10 elastic constants in VASP, 6 runs (98 to 100 atoms): 464 to 1,446 s each on 16 vCPUs (AMD EPYC, Intel Xeon).", "HSE06 levels in VASP, 4 runs (98 to 100 atoms): 77 to 100 s each on 16 vCPUs (AMD EPYC, Intel Xeon).", "r²SCAN optical spectrum in VASP, 4 runs (98 to 100 atoms): 294 to 561 s each on 16 vCPUs (AMD EPYC, Intel Xeon)."]}